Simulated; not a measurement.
{"material": "amorphous Ge₃₆Si₂₇Te₃₇", "family": "selector and phase-change alloys", "design": {"base": "Si", "second": "Ge", "second_percent": 36, "third": "Te", "third_percent": 37, "fourth": null, "fourth_percent": 0}, "nominal_atomic_percent": {"Ge": 36.0, "Si": 27.0, "Te": 37.0}, "method": "One cell of this glass, which learned potentials quenched from the melt and DFT then relaxed. One cell's values scatter about the glass's. The melts were cooled under a load, which was chosen to bring six trial glasses near their measured densities. So fast a quench leaves more disorder than a real glass has, and the composition may really crystallise or unmix. VASP then calculated the cells in r²SCAN+rVV10 at one k-point, without spin. A learned potential proposes how the ions follow a strain or a field, and directions in which it slides are pinned. That can leave one cell's modulus a fifth too high. The moduli are Voigt's averages, an upper bound. Neighbours are counted within 0.4 Å of the sum of their covalent radii but not across four-membered rings, and their means are over the atoms. The mean bond length averages each kind of bond's median. The formation energy is from the elements' crystals and molecules, with no correction. The electrons' responses are plain r²SCAN's. The spectrum is of independent electrons on a finer mesh, with the empty bands raised by HSE06's shift. Tauc's line is fitted where α is 100,000 to 400,000 per cm. The index is at 1550 nm, from that spectrum alone. The index leaves out the defects' absorption, below the Tauc gap or under 0.25 eV in r²SCAN. A nearly gapless cell's index can be a fifth from the others'.", "check_against_measurements": {"summary": "Against measurements on chalcogenide films and glasses, this method's mean error, and its root-mean-square error in a change, were: density 3% low and 4% (32 cases, and 1 with no value); Young's modulus 14% low and 20% (32 cases); index 7% high and 11% (18 cases); dielectric constant κ 4% high and 24% (8 cases, and 2 with no value); Tauc gap 22% low and 29% (27 cases). Over amorphous materials of all sorts, they were 1% high and 2% for 50 bond lengths, and 1% high and 13% for 53 coordination numbers. Between like materials the Tauc gap did no better than predicting no change. There were too few cases to judge dielectric constant κ. No formation energy or thermal conductivity was compared.", "properties": {"density": {"bar": "met", "least_change_taken_as_resolved": "10%"}, "Young's modulus": {"bar": "missed, with an error in a change of 20%, against a bar of 13% and 44% for predicting no change", "least_change_taken_as_resolved": "22%"}, "refractive index": {"bar": "missed, with an error in a change of 11%, against a bar of 3.5% and 22% for predicting no change", "least_change_taken_as_resolved": "13%"}, "mean bond length": {"bar": "missed, with an error in a change of 2.7% among films, against a bar of 2% and 22% for predicting no change", "least_change_taken_as_resolved": "4%"}, "mean coordination number": {"bar": "missed, with an error in a change of 13% (15% among films), against a bar of 10% and 69% for predicting no change", "least_change_taken_as_resolved": "17%"}}, "failed": {"Tauc gap, between like materials": "an error in a change of 29%, against a bar of 9% and 24% for predicting no change"}}, "atoms_in_the_cell": {"Ge": 36, "Si": 27, "Te": 37}, "density_g_per_cm3": 4.771, "youngs_modulus_gpa": 46.435, "mean_coordination": 3.26, "mean_bond_length_angstrom": 2.521, "formation_energy_ev_per_atom": 0.087, "bulk_modulus_gpa": 29.796, "shear_modulus_gpa": 18.72, "failures": [], "structure_from_the_learned_potential": {"cubic_cell_side_angstrom": 14.22, "positions_angstrom": {"Ge": [[4.553, 12.704, 2.597], [7.798, 5.241, 13.23], [2.785, 8.58, 9.119], [3.846, 4.313, 9.699], [9.614, 13.981, 3.353], [0.734, 12.399, 0.095], [9.13, 12.648, 5.49], [6.584, 1.676, 3.518], [4.161, 6.534, 8.645], [11.833, 9.005, 4.363], [9.58, 6.337, 11.727], [9.342, 14.069, 12.625], [6.2, 12.576, 5.793], [13.186, 4.658, 11.538], [3.934, 9.543, 0.415], [10.055, 4.186, 1.976], [12.936, 6.889, 10.072], [12.907, 11.016, 9.83], [8.009, 2.402, 5.384], [13.877, 2.665, 10.265], [9.948, 1.796, 9.461], [9.809, 9.145, 8.686], [8.996, 9.237, 0.929], [6.043, 3.819, 2.542], [13.635, 10.121, 3.057], [3.494, 9.838, 6.98], [2.144, 12.264, 2.202], [12.944, 12.413, 3.583], [7.186, 2.932, 12.671], [11.542, 9.851, 6.681], [2.162, 12.905, 8.807], [0.238, 12.788, 10.477], [2.666, 9.772, 11.329], [0.42, 4.383, 13.506], [7.779, 0.359, 1.832], [0.511, 7.832, 8.634]], "Si": [[1.696, 11.94, 12.142], [7.566, 2.048, 10.47], [1.374, 2.091, 13.678], [12.355, 1.223, 1.034], [4.297, 3.522, 0.973], [6.44, 7.253, 9.098], [3.368, 5.674, 1.062], [2.083, 2.561, 9.875], [2.381, 5.747, 13.188], [13.633, 9.839, 7.872], [13.844, 4.879, 1.517], [5.022, 7.335, 0.644], [10.586, 2.601, 0.26], [4.788, 2.962, 12.952], [5.813, 6.489, 12.794], [6.405, 8.172, 11.276], [10.995, 0.121, 10.888], [3.29, 6.08, 6.467], [8.554, 1.544, 14.091], [11.758, 5.863, 2.087], [13.932, 0.428, 13.685], [7.84, 5.011, 1.424], [2.976, 1.716, 11.975], [5.522, 4.933, 4.597], [11.451, 13.465, 1.939], [4.22, 4.98, 11.959], [13.285, 0.502, 11.381]], "Te": [[9.686, 10.123, 3.428], [7.165, 7.387, 2.18], [2.624, 1.816, 1.669], [1.167, 11.325, 6.756], [3.694, 13.5, 11.787], [2.031, 1.103, 7.794], [12.101, 2.878, 8.291], [10.863, 3.533, 12.108], [10.28, 2.389, 4.055], [3.63, 3.688, 5.717], [11.026, 7.502, 0.34], [11.044, 6.761, 8.27], [8.731, 9.004, 11.622], [4.782, 11.948, 8.063], [2.014, 9.856, 3.204], [0.788, 6.285, 6.557], [8.542, 0.602, 7.233], [10.577, 12.167, 9.605], [13.29, 10.361, 0.505], [4.612, 7.29, 4.686], [7.897, 5.316, 9.783], [11.872, 12.538, 6.011], [5.567, 10.732, 3.907], [5.157, 10.259, 12.078], [5.976, 13.263, 0.521], [1.505, 6.056, 2.762], [7.517, 8.648, 7.297], [11.719, 6.432, 4.518], [7.671, 4.927, 5.925], [13.491, 2.71, 2.792], [5.57, 2.38, 8.923], [1.808, 8.274, 13.36], [12.593, 9.036, 11.546], [10.588, 12.205, 14.06], [4.557, 0.354, 4.539], [0.881, 13.832, 3.851], [7.377, 13.738, 10.903]]}}, "structure_relaxed_by_dft": {"cubic_cell_side_angstrom": 14.124, "positions_angstrom": {"Ge": [[4.502, 12.703, 2.415], [7.756, 5.24, 13.177], [2.797, 8.59, 9.043], [3.814, 4.313, 9.65], [9.52, 13.774, 3.36], [0.694, 12.316, 0.041], [9.113, 12.471, 5.528], [6.556, 1.688, 3.55], [4.121, 6.511, 8.573], [11.78, 8.954, 4.388], [9.553, 6.312, 11.714], [9.28, 13.906, 12.554], [6.322, 12.413, 5.469], [13.148, 4.602, 11.434], [3.86, 9.546, 0.481], [9.98, 4.111, 2.027], [12.866, 6.832, 10.065], [12.807, 10.968, 9.809], [7.938, 2.398, 5.444], [13.778, 2.621, 10.115], [9.816, 1.805, 9.354], [9.794, 9.028, 8.585], [8.89, 9.291, 0.886], [5.994, 3.808, 2.558], [13.673, 9.917, 3.091], [3.481, 9.736, 6.833], [2.106, 12.214, 2.113], [12.862, 12.215, 3.577], [7.148, 2.929, 12.63], [11.481, 9.861, 6.648], [2.301, 12.659, 8.821], [0.188, 12.817, 10.291], [2.602, 9.743, 11.26], [0.417, 4.365, 13.442], [7.735, 0.394, 1.845], [0.525, 7.78, 8.613]], "Si": [[1.592, 11.902, 11.977], [7.467, 2.051, 10.408], [1.343, 2.072, 13.609], [12.274, 1.169, 1.093], [4.256, 3.493, 0.997], [6.422, 7.197, 9.003], [3.337, 5.652, 1.075], [2.09, 2.515, 9.778], [2.352, 5.748, 13.108], [13.544, 9.784, 7.867], [13.68, 4.868, 1.528], [4.973, 7.33, 0.662], [10.565, 2.576, 0.287], [4.753, 2.932, 12.902], [5.775, 6.495, 12.704], [6.35, 8.155, 11.16], [10.851, 0.127, 10.774], [3.159, 6.065, 6.444], [8.546, 1.525, 14.009], [11.603, 5.864, 2.121], [13.782, 0.426, 13.583], [7.793, 4.986, 1.461], [2.931, 1.709, 11.909], [5.457, 4.96, 4.574], [11.372, 13.286, 1.95], [4.202, 4.954, 11.907], [13.112, 0.528, 11.3]], "Te": [[9.545, 10.073, 3.517], [7.117, 7.369, 2.192], [2.564, 1.804, 1.706], [1.137, 11.247, 6.689], [3.648, 13.411, 11.775], [2.126, 1.006, 7.734], [12.02, 2.738, 8.114], [10.816, 3.529, 12.058], [10.228, 2.276, 4.12], [3.57, 3.694, 5.688], [10.931, 7.515, 0.371], [11.035, 6.628, 8.216], [8.668, 8.996, 11.612], [5.085, 11.72, 7.702], [2.234, 9.772, 3.181], [0.656, 6.309, 6.467], [8.361, 0.535, 7.265], [10.49, 12.113, 9.407], [13.217, 10.255, 0.548], [4.548, 7.323, 4.736], [7.819, 5.262, 9.784], [11.861, 12.543, 6.03], [5.64, 10.626, 3.493], [5.11, 10.239, 11.918], [5.911, 13.391, 0.389], [1.465, 6.006, 2.778], [7.571, 8.434, 7.109], [11.463, 6.393, 4.559], [7.618, 4.948, 5.943], [13.383, 2.692, 2.832], [5.488, 2.355, 8.841], [1.736, 8.238, 13.335], [12.484, 8.999, 11.535], [10.621, 12.021, 13.918], [4.52, 0.3, 4.458], [0.846, 13.716, 3.822], [7.264, 13.636, 10.862]]}}, "run_times": ["melt and quench on a learned NEP in LAMMPS, and an anneal on PET-MAD-S 1.6, 6 runs (100 atoms): 753 to 787 s each on 4 vCPUs (Intel Xeon).", "r²SCAN+rVV10 relaxation in VASP, 6 runs (100 atoms): 303 to 663 s each on 16 vCPUs (AMD EPYC, Intel Xeon).", "r²SCAN response to a field in VASP, 4 runs (100 atoms): 1,631 to 3,045 s each on 16 vCPUs (AMD EPYC, Intel Xeon).", "r²SCAN+rVV10 force constants in VASP, 4 runs (100 atoms): 359 to 498 s each on 16 vCPUs (Intel Xeon).", "r²SCAN+rVV10 elastic constants in VASP, 5 runs (100 atoms): 701 to 1,197 s each on 16 vCPUs (AMD EPYC, Intel Xeon).", "HSE06 levels in VASP, 4 runs (100 atoms): 125 to 188 s each on 16 vCPUs (AMD EPYC, Intel Xeon).", "r²SCAN optical spectrum in VASP, 4 runs (100 atoms): 397 to 578 s each on 16 vCPUs (AMD EPYC, Intel Xeon).", "r²SCAN+rVV10 elastic constants in VASP, with no result: 307 s on 16 vCPUs (Intel Xeon)."]}